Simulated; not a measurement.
{"material": "amorphous Ge₄₇Se₅₃", "nominal_atomic_percent": {"Ge": 47.0, "Se": 53.0}, "how_its_cells_were_made": "A learned potential (a NEP) cooled 6 melts of about 100 atoms (starting temperature 1200 K) at 0.7 K/ps, under 0.3 GPa, and another, PET-MAD, annealed them. VASP, in r²SCAN+rVV10 without spin, then relaxed each glass's atoms and volume at 0 K. The melts were cooled under a load, which was chosen to bring six trial glasses near their measured densities. So fast a quench leaves more disorder than a real glass has, and the composition may really crystallise or unmix.", "cell": "Number 5 of 6. One cell's values scatter about the glass's.", "atoms_in_the_cell": {"Ge": 47, "Se": 53}, "structure": {"method": "A learned potential's quench, last relaxed in r²SCAN+rVV10 by our DFT code.", "cubic_cell_side_angstrom": 13.913, "positions_angstrom": {"Ge": [[10.5, 5.46, 12.51], [8.99, 7.94, 11.4], [4.78, 2.36, 11.59], [6.03, 9.63, 4.84], [7.29, 2.52, 1.64], [8.76, 1.6, 7.06], [7.86, 10.23, 8.03], [4.62, 1.09, 3.61], [12.87, 12.94, 7.6], [2.07, 11.68, 6.83], [6.79, 2.9, 7.74], [0.17, 4.2, 10.88], [7.18, 5.92, 8.3], [8.81, 0.54, 4.77], [4.92, 9.51, 11.79], [9.36, 12.11, 7.65], [2.86, 2.24, 5.33], [11.86, 8.93, 13.79], [8.97, 8.48, 6.76], [5.78, 10.87, 6.95], [10.33, 11.69, 11.19], [4.71, 2.4, 8.97], [4.15, 12.97, 10.74], [4.05, 6.23, 6.85], [11.71, 1.14, 11.3], [11.33, 6.13, 2.37], [1.76, 7.64, 7.62], [11.93, 1.15, 8.77], [5.51, 6.56, 0.16], [5.59, 13.58, 0.38], [1.61, 0.82, 9.35], [13.08, 11.88, 1.44], [0.77, 5.58, 3.24], [1.2, 13.01, 3.56], [12.07, 6.93, 5.62], [12.57, 7.53, 9.2], [12.26, 3.38, 4.84], [4.7, 11.28, 0.86], [10.52, 1.99, 3.47], [10.9, 12.88, 0.47], [2.11, 9.6, 3.85], [11.01, 3.05, 13.76], [4.38, 4.44, 0.89], [4.01, 6.38, 10.77], [8.29, 8.77, 13.77], [6.57, 13.39, 4.12], [1.81, 6.95, 13.35]], "Se": [[0.08, 2.59, 8.75], [11.17, 9.07, 6.06], [6.31, 6.48, 11.8], [3.35, 0.71, 7.74], [6.74, 10.62, 13.34], [11.27, 9.31, 11.51], [10.52, 5.27, 5.01], [9.34, 3.64, 2.11], [12.38, 6.6, 13.81], [0.57, 12.65, 9.5], [2.55, 0.98, 11.53], [7.88, 10.03, 10.36], [6.69, 4.8, 6.26], [13.21, 11.63, 3.85], [5.56, 7.63, 8.46], [2.33, 6.63, 1.87], [13.01, 4.15, 2.35], [3.38, 11.44, 12.55], [11.34, 11.3, 8.82], [0.01, 9.85, 0.42], [3.93, 1.16, 1.27], [12.41, 12.93, 12.29], [3.03, 4.76, 12.66], [3.52, 4.55, 8.88], [6.15, 2.99, 3.65], [0.96, 8.1, 9.87], [6.58, 3.59, 13.63], [0.86, 9.47, 6.22], [0.76, 1.1, 4.73], [6.94, 11.17, 3.24], [1.99, 4.69, 5.0], [7.68, 7.87, 4.89], [13.34, 2.45, 12.52], [8.87, 0.12, 8.95], [13.22, 7.55, 3.6], [6.11, 13.17, 6.54], [10.73, 2.9, 7.59], [11.8, 1.13, 1.53], [1.23, 13.11, 1.21], [10.2, 12.6, 5.48], [13.59, 6.08, 7.27], [6.09, 0.17, 11.93], [4.22, 8.27, 4.21], [7.36, 7.3, 1.45], [7.75, 0.21, 1.38], [9.4, 6.73, 8.27], [11.79, 5.18, 10.42], [3.89, 8.4, 13.84], [9.62, 1.73, 12.25], [3.82, 10.47, 8.17], [10.1, 9.54, 1.33], [3.19, 11.89, 4.38], [7.47, 4.07, 9.76]]}}, "density": {"method": "The volume that VASP's r²SCAN+rVV10 gave after the learned potential's quench.", "known_error": "It was about 4% under the measured density in 32 chalcogenide glasses and films.", "g_per_cm3": 4.69}, "thermal_conductivity": {"method": "Calculated by the harmonic theory of Allen and Feldman, in r²SCAN+rVV10 without spin, by our plane-wave PAW DFT code. That relaxed the cell's atoms again at its volume, to 0.003 eV/Å, and found its force constants by perturbation theory, at 300 eV and Γ. They were interpolated to 4×4×4 wavevectors, with the long-ranged forces of the Born charges. A mode's diffusivity sums its couplings to the others by the heat flux, and we gave that sum's delta function a Gaussian's standard deviation of 0.41 meV, which is four spacings of the lower half of the modes. The modes have Bose–Einstein statistics, and the structure is frozen at every temperature. Anharmonicity, the long free paths of sound waves, any electrons' heat and a film's interfaces are left out.", "known_error": "It usually reads low, and it failed its check on changes. For about 35 chalcogenide glasses and films at room temperature, it gave a median of about 0.75 of the measured value, and 0.6 to 1.15 for eight in ten. Most bulk selenides read about 0.7, as did Ge₂Sb₂Te₅, the best-measured film, while one laboratory's films and two Te-rich glasses mostly read high. It followed the changes among bulk Ge–Ga–Se glasses, but among like tellurides it did worse than assuming none. Other temperatures are unchecked, and many such glasses soften or crystallise below 600 K.", "at_300_k_w_per_m_k": 0.2, "along_x_y_and_z_at_300_k_w_per_m_k": [0.195, 0.21, 0.194], "by_temperature_w_per_m_k": {"100 K": 0.177, "150 K": 0.19, "200 K": 0.195, "250 K": 0.198, "300 K": 0.2, "400 K": 0.201, "500 K": 0.202, "600 K": 0.202}}, "dielectric_response": {"method": "Perturbation theory in r²SCAN+rVV10 by our DFT code, on one shifted k-point, with the ions' part from the harmonic modes at Γ. One soft mode can dominate that part in a cell.", "known_error": "These weren't checked against measurements, and defect levels in a quenched cell's gap can inflate them. In 99 chalcogenide cells the electronic constant was a median 6% above that of a method in VASP, and the static one 9%.", "electronic_dielectric_constant": 9.78, "static_dielectric_constant": 18.2, "mean_born_charges_e": {"Ge": 2.14, "Se": -1.9}}, "run_times": ["r²SCAN+rVV10 relaxation, perturbation theory with a field and Allen–Feldman sums in our DFT code (100 atoms): 929 s on 16 vCPUs (AMD EPYC)."]}